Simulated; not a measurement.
{"formula": "La5In4Sn", "space_group": "P4/mmm", "property": "optical response and colour of a metal", "method": {"name": "r²SCAN", "program": "dft", "known_error": "In our tests on 21 metals, its reflectance near 633 nm missed the measured one by 4 percentage points in the median, but by 19 to 28 in copper, TiN and AuAl₂, and in an earlier test by 38 in VN."}, "notes": ["The spectrum is that of independent particles, without local fields or spin–orbit coupling. The free electrons' damping isn't calculated, but taken as 0.1 eV. The transitions between bands are smeared by 0.1 eV, and their lifetimes, which would smooth peaks and dips, are left out.", "A reflectance is a flat surface's at normal incidence, and the colour is that of its mirror reflection in daylight. They and ε are means over polarisations. The film is free-standing and has that mean ε, and the sunlight is AM1.5G. The sphere is far smaller than the wavelength, and a value for a range is a mean over photon energy.", "r²SCAN misplaces the f levels of La, so the transitions from or to them are unreliable.", "The lowest plasmon is taken as the first energy at which ε₁ rises through zero with an ε₂ under 2, or under 5 if that zero is sharp. The strongest peak of energy loss can lie far higher. Over 8 eV ε₁ often grazes zero, so the plasmon can be many eV wide, and another zero could have counted. Its energy hasn't been tested against measurement."], "values": {"unscreened_plasma_energy_of_free_electrons_eV": 2.96, "polarisation_of_plasmon_and_onset": "none, as they are those of the mean ε", "lowest_plasmon_eV": 11.85, "interband_onset_eV": null, "reflectance_percent": {"450 nm": 59, "550 nm": 61, "633 nm": 59, "650 nm": 58}, "permittivity_at_633_nm": {"ε1": -3.2, "ε2": 23}, "interband_ε2": {"0.5 eV": 33, "0.75 eV": 38, "1 eV": 48, "1.25 eV": 36, "1.5 eV": 29, "2 eV": 23, "3 eV": 9.2, "5 eV": 6.2}, "plasmonic_quality_−ε1/ε2_at_633_nm": 0.14, "colour_CIELAB": {"L*": 82, "a*": -2, "b*": 2, "C*": 3}, "sunlight_absorbed_by_an_opaque_piece_percent": 40, "daylight_through_a_10_nm_film_percent": 21, "width_of_hyperbolic_range_eV": 0.0, "absorption_of_a_small_sphere_in_water_um2_per_um3": {"400 to 700 nm": 18, "700 to 1350 nm": 4.5}, "mean_interband_ε2_from_800_to_2500_nm": 38}, "structure": {"cell": {"a": 4.062, "c": 18.771}, "sites": [["La", "1a", 0, 0, 0], ["La", "2g", 0, 0, 0.2029], ["La", "2g", 0, 0, 0.4072], ["In", "2h", 0.5, 0.5, 0.1015], ["In", "2h", 0.5, 0.5, 0.3021], ["Sn", "1d", 0.5, 0.5, 0.5]], "relaxed_in": "r²SCAN", "starting_structure": "a calculated one from the Alexandria database"}, "ground_state": {"method": "r²SCAN", "program": "dft", "energy_above_hull_meV_per_atom": 63, "magnetic_order": "none"}, "notes_on_the_results": {"notes": ["The free electrons' plasma energy is 2.96 eV (3.0 across c and 2.9 along c). The mean ε₁ first rises through zero at 0.49 eV, but with an ε₂ of 41 that is too damped to count as a plasmon. The lowest zero that is sharp, or has little loss, is the plasmon at 11.85 eV.", "Up to 8 eV, the mean ε₂ of the transitions between bands has a local peak of 49 at 1.0 eV. It is already over 1 at 0.3 eV, the lowest energy that is looked at, so no onset is given. A clear window, in which it stays under 1 just above the plasmon, is looked for only where the plasmon lies under 5 eV.", "At 633 nm, depending on the polarisation, it reflects 57% across c and 61% along c, a contrast of 4 points.", "The absorption of a small sphere of it in water has no strong, clear peak between 0.5 and 5 eV, but rises to 76 μm² per μm³ by 5 eV. The sphere's plasmon needs ε₁ near −3.5 and a small ε₂.", "From 1.03 eV to 1.41 eV, ε₁ is negative for one polarisation and positive for another. But to count as hyperbolic it has to be larger in size than ε₂ in both, and no such range is 0.05 eV wide. Within that stretch it comes nearest at 1.24 eV, where ε is −5.3 + 33i across c and 8.3 + 42i along c."]}, "run_times": {"this_property": ["r²SCAN single point with independent-particle optics (10 atoms, 256 k-points, 128-point k-mesh for the optics, 207 bands, k·p interpolation between the k-points): 2.1 min on 4 vCPUs (AMD EPYC)."]}}